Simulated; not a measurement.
{"formula": "CaBi2O5", "space_group": "P2_1/c", "property": "spin–orbit splittings at the band edges", "method": {"name": "r²SCAN with spin–orbit coupling", "program": "dft", "known_error": "In our tests on 11 semiconductors with no atom heavier than tellurium, r²SCAN's split-off energies were typically 5% under the measured ones (in Carrier and Wei, arXiv:cond-mat/0403409), while its gaps are usually too narrow, and its spin splittings have had only one test against measurement (Sakano et al., arXiv:1205.3005)."}, "notes": ["The bands, and so the gap, were made self-consistent with spin–orbit coupling, with no atom moved.", "The crystal has an inversion, which with time reversal keeps every level twofold, so no band's spins are split.", "Coordinates of k are in the reciprocal axes of the conventional cell.", "The remaining notes are on the crystal's structure and ground state.", "The gap in r²SCAN is typically 20 to 30% too narrow, by our tests."], "caution": "The crystal's structure or ground state is in some doubt; see the notes after the results.", "structure": {"cell": {"a": 5.867, "b": 11.841, "c": 8.886, "beta": 108.84}, "sites": [["Ca", "4e", 0.035, 0.0949, 0.1663], ["Bi", "4e", 0.3833, 0.6231, 0.0523], ["Bi", "4e", 0.4574, 0.0977, 0.8537], ["O", "4e", 0.2178, 0.5484, 0.1904], ["O", "4e", 0.2288, 0.7222, 0.49], ["O", "4e", 0.2724, 0.0272, 0.013], ["O", "4e", 0.3049, 0.2051, 0.3483], ["O", "4e", 0.3446, 0.5336, 0.8488]], "relaxed_in": "r²SCAN", "starting_structure": "a calculated one from the Alexandria database"}, "values": {"r²SCAN_gap_without_the_coupling_eV": 1.35, "r²SCAN_gap_with_the_coupling_eV": 1.37, "valence_top_at": "Γ", "conduction_bottom_at": "near k = (0.12, 0, 0.12)", "valence_spin_splitting_meV": 0, "valence_spin_splitting_coefficient_α_eV_Å": 0, "conduction_spin_splitting_meV": 0, "conduction_spin_splitting_coefficient_α_eV_Å": 0}, "ground_state": {"method": "r²SCAN", "program": "dft", "energy_above_hull_meV_per_atom": 118, "magnetic_order": "none"}, "notes_on_the_results": {"notes": ["Without the coupling, neither edge is a threefold level that lies clear of the other bands, so no split-off energy is given.", "The remaining notes are on the crystal's structure and ground state.", "Another structure of this formula, one from the Materials Project in space group Pbca, lies 110 meV per atom below the crystal."]}, "run_times": {"this_property": ["r²SCAN+SOC single point with band energies (32 atoms, 20 k-points, with a search for the band edges over many further k-points): 30 s on 16 vCPUs (AMD EPYC)."]}}